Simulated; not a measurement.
{"formula": "VAs2", "space_group": "C2/m", "property": "Seebeck coefficient against doping and temperature", "of": {"carriers": "holes"}, "method": {"name": "Boltzmann equation at a constant relaxation time, on HSE06's bands with spin–orbit coupling, as our own script fitted them to its levels and r²SCAN's", "program": "The DFT code and BoltzTraP2 26.3.1", "known_error": "In our tests on five undoped semimetals at 300 K, it had the wrong sign in two, and missed the measured coefficients by 8 to 79 μV/K, while it gave another, Fe₂VAl, a false gap of about 1 eV. In later tests with the DFT code on ScAs and WSi₂, whose bands overlap by over 1 eV, it had the right signs, and missed their small coefficients by up to 7 μV/K. Our only test on a doped crystal whose bands overlap by over 0.1 eV in r²SCAN was Cu₃SbSe₄, which is really a semiconductor, and there it missed measured coefficients by up to 370 μV/K."}, "notes": ["BoltzTraP2 interpolated the bands from 624 k-points that symmetry leaves distinct, and misses further points near the edges by about 5 meV.", "Each mass is that of one parabolic band with as many holes and the same conductivity or Seebeck coefficient. Those are of the holes alone, and count the undoped crystal's own among them.", "The values without an axis are for grains of all orientations side by side. In so low a symmetry the axes are the conductivity's principal ones, which are found anew at each doping and temperature.", "While one sign of carrier conducts, the coefficient depends on how the relaxation time changes with energy, and not on its length. The second set of values has scattering in proportion to the density of states, which in doped crystals missed measurements by more, nearly always falling short, and sometimes had the wrong sign. Among undoped semimetals it had the measured sign in CoSi, NbP, NbAs, TaAs and ScAs, but on r²SCAN's bands not in Fe₂VAl.", "Doping only moves the Fermi level in the static crystal's bands, which is crude at 10²¹ per cm³. Phonon drag and polarons are left out, and whether the crystal can be so doped or so heated isn't calculated."], "caution": "Some of these results are doubtful; see the notes after them.", "structure": {"cell": {"a": 9.031, "b": 3.284, "c": 7.473, "beta": 119.94}, "sites": [["V", "4i", 0.1546, 0, 0.1946], ["As", "4i", 0.1475, 0, 0.5345], ["As", "4i", 0.4038, 0, 0.1039]], "relaxed_in": "r²SCAN", "starting_structure": "a calculated one from the Materials Project"}, "values": {"net_doping_per_cm3": [1e+18, 1e+19, 1e+20, 1e+21], "seebeck_coefficient_microvolt_per_K": {"300 K": [-22, -22, -12, 35], "600 K": [-34, -33, -21, 60], "900 K": [-29, -28, -18, 68]}, "seebeck_coefficient_with_scattering_by_density_of_states_microvolt_per_K": {"300 K": [-13, -13, -14, 12], "600 K": [-26, -26, -25, 6], "900 K": [-27, -27, -26, -1]}, "seebeck_coefficient_by_axis_microvolt_per_K": {"best conducting": {"300 K": [-42, -41, -36, 33], "600 K": [-66, -66, -61, 62], "900 K": [-68, -67, -63, 31]}, "second": {"300 K": [-5, -4, 7, 31], "600 K": [-5, -4, 9, 44], "900 K": [1, 2, 13, 77]}, "third": {"300 K": [33, 34, 44, 42], "600 K": [45, 47, 62, 78], "900 K": [52, 54, 68, 108]}}, "conductivity_over_relaxation_time_1e18_per_ohm_m_s": {"300 K": [25, 25, 24, 36], "600 K": [29, 29, 28, 38], "900 K": [35, 35, 34, 41]}, "conductivity_over_relaxation_time_by_axis_1e18_per_ohm_m_s": {"best conducting": {"300 K": [45, 45, 39, 41], "600 K": [51, 51, 46, 42], "900 K": [58, 58, 55, 46]}, "second": {"300 K": [21, 21, 21, 37], "600 K": [25, 25, 25, 39], "900 K": [30, 30, 30, 43]}, "third": {"300 K": [9.1, 9.2, 10, 29], "600 K": [12, 12, 13, 33], "900 K": [16, 17, 17, 35]}}, "undoped_seebeck_coefficient_microvolt_per_K": {"300 K": -23, "600 K": -34, "900 K": -29}, "undoped_seebeck_coefficient_with_scattering_by_density_of_states_microvolt_per_K": {"300 K": -13, "600 K": -26, "900 K": -27}, "undoped_seebeck_coefficient_by_axis_microvolt_per_K": {"best conducting": {"300 K": -42, "600 K": -66, "900 K": -68}, "second": {"300 K": -5, "600 K": -5, "900 K": 0}, "third": {"300 K": 33, "600 K": 45, "900 K": 52}}, "undoped_conductivity_over_relaxation_time_1e18_per_ohm_m_s": {"300 K": 25, "600 K": 29, "900 K": 35}, "undoped_conductivity_over_relaxation_time_by_axis_1e18_per_ohm_m_s": {"best conducting": {"300 K": 45, "600 K": 51, "900 K": 58}, "second": {"300 K": 21, "600 K": 25, "900 K": 30}, "third": {"300 K": 9.1, "600 K": 12, "900 K": 16}}, "undoped_carriers_of_each_sign_per_cm3": {"300 K": 1.5e+20, "600 K": 2.1e+20, "900 K": 3e+20}, "fermi_level_below_the_valence_band_top_eV": {"300 K": [0.11, 0.12, 0.14, 0.32], "600 K": [0.12, 0.12, 0.14, 0.31], "900 K": [0.12, 0.12, 0.14, 0.29]}, "conductivity_mass_in_electron_masses": {"300 K": [0.6, 0.6, 0.63, 0.81], "600 K": [0.67, 0.67, 0.69, 0.82], "900 K": [0.74, 0.74, 0.75, 0.84]}, "seebeck_mass_in_electron_masses": {"300 K": [0.86, 0.86, 0.92, 1.4], "600 K": [1.0, 1.0, 1.1, 1.5], "900 K": [1.2, 1.2, 1.3, 1.5]}, "highest_power_factor_over_relaxation_time_1e10_W_per_m_K2_s": {"300 K": 4.4, "600 K": 14, "900 K": 19}, "doping_at_that_power_factor_per_cm3": {"300 K": 1e+21, "600 K": 1e+21, "900 K": 1e+21}, "seebeck_coefficient_at_that_power_factor_microvolt_per_K": {"300 K": 35, "600 K": 60, "900 K": 68}, "overlap_of_these_bands_eV": 0.32}, "ground_state": {"method": "r²SCAN", "program": "dft", "energy_above_hull_meV_per_atom": 7, "magnetic_order": "none"}, "notes_on_the_results": {"notes": ["The bands are r²SCAN's, corrected by a fit to HSE06's own levels at 90 k-points. Near the edges the fit misses a point that is left out of it by about 23 meV, on average.", "The bands have an overlap of 0.32 eV, against an overlap of 0.23 eV in r²SCAN with spin–orbit coupling. A narrow gap or an overlap can change much with the method, and these results with it. HSE06 was made self-consistent on a thin k-mesh, which can widen a narrow gap by about 0.05 eV.", "Within 0.3 eV of their top, the valence bands have maxima at a point near k = (0.9, 0, −0.81) (2 valleys). Here k is in the reciprocal axes of the conventional cell. Near the conduction band's bottom the fit misses one of HSE06's own levels by 34 meV. Valleys with a barrier of under 15 meV between them count as one.", "If the real crystal has a gap, even HSE06 may leave it too narrow or closed, since the structure was relaxed without one, which can move the bonds that set it.", "The undoped crystal's own electrons and holes change the coefficient by 10 μV/K or more up to 10²⁰ per cm³ at 300 K, up to 10²¹ at 600 K and up to 10²¹ at 900 K, and the second set's often at heavier doping and lower temperature too. Those values, of which some even have their sign reversed, hang on the overlap, and on giving electrons and holes the same relaxation time.", "The undoped values hang on the overlap, and the coefficient above all on the assumption that electrons and holes have the same relaxation time.", "The highest power factor is sought among the dopings of 10¹⁷ to 10²¹ per cm³ that give the coefficient the carriers' own sign, and leave the Fermi level within 0.5 eV of the overlap. At 300, 600 and 900 K it is still rising at one of those limits. At 300, 600 and 900 K its coefficient is under 100 μV/K in size, so the carriers' own conduction of heat would leave a poor thermoelectric."]}, "run_times": {"this_property": ["r²SCAN+SOC single point with band energies, 8 runs (6 atoms, 540 k-points): from 22 s (bands at 18 k-points) to 27 s (bands at 137 k-points) on 16 vCPUs (AMD EPYC), summing to 3.2 min.", "Gaussian-process model of a hybrid's correction to the bands, 5 runs: 2 s each on 4 vCPUs (Intel Xeon), summing to 10 s.", "HSE06+SOC single point with band energies, 4 runs (6 atoms, 50 k-points, light settings): from 4.9 min to 6.5 min (both of those: bands at 17 k-points) on 16 vCPUs (AMD EPYC), summing to 24 min.", "BoltzTraP2, band interpolation and Boltzmann transport (6 atoms, 7 bands, 624 irreducible k-points): 10 s on 4 vCPUs (Intel Xeon).", "BoltzTraP2, band interpolation and search for valleys (6 atoms, 7 bands, 624 irreducible k-points): 8 s on 4 vCPUs (Intel Xeon).", "Together these used 7.3 vCPU-hours."]}}